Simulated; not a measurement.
{"formula": "Hg4GeS6", "space_group": "Cc", "property": "orbital make-up of the electronic states", "method": {"name": "r²SCAN+rVV10, with Löwdin's projections of the states", "program": "our DFT code", "known_error": "In our tests on 61 crystals, our DFT code and VASP agreed within 0.05 eV on a centre and 1 point on a share nine times in ten, but another choice of orbitals often changes a share by 10 to 60% of itself, and typically moves a centre by 0.1 eV, or by 0.3 for an early metal's d and 0.7 for a metal's p."}, "notes": ["Our DFT code projects the states on free atoms' orbitals, made orthogonal by Löwdin's method, and our own script averages over energy, so counts and shares are approximate.", "A shell's centre is the mean energy of the middle 80% of its filled states, over all its element's atoms, and its marks are the means around their 10% and 90% points. Its count includes its share of the bonds, so a formally empty shell has one too.", "Energies are from the valence-band top, and states are counted down to −17 eV. A shell may have gaps between its marks, so its centre is a mean and needn't be a level. Weight in a distant band can pull a mark far out, and the centre too.", "The shares of the highest filled and the lowest empty state are means over any states that are degenerate with them. Those within 0.3 eV can differ, since a flatter band nearby can outweigh that state.", "These states are calculated without spin–orbit coupling, which would split Hg 5d.", "The remaining notes are on the crystal's structure and ground state.", "Without spin–orbit coupling, a narrow gap in r²SCAN+rVV10 of a compound of Sb, Te, Hg or Tl can be too wide as well as too narrow."], "caution": "Some of these results are doubtful; see the notes after them.", "values": {"filled_shells": {"Hg 5d": {"electrons_per_atom": 9.9, "centre_eV": -6.19, "lower_mark_eV": -6.8, "upper_mark_eV": -4.6}, "Ge 4s": {"electrons_per_atom": 1.2, "centre_eV": -10.32, "lower_mark_eV": -14.2, "upper_mark_eV": -6.0}, "Ge 4p": {"electrons_per_atom": 2.3, "centre_eV": null, "lower_mark_eV": null, "upper_mark_eV": -2.4}, "S 3p": {"electrons_per_atom": 4.8, "centre_eV": -2.41, "lower_mark_eV": -6.2, "upper_mark_eV": -0.5}}, "shares_within_0.3_eV_of_the_valence_band_top_percent": {"S 3p": 88, "Hg 5d": 9, "the rest": 3}, "shares_within_0.3_eV_of_the_conduction_band_bottom_percent": {"S 3p": 30, "Hg 5d": 2, "the rest": 68}, "shares_of_the_highest_filled_state_percent": {"S 3p": 86, "Hg 5d": 11, "the rest": 3}, "shares_of_the_lowest_empty_state_percent": {"S 3p": 23, "Hg 5d": 1, "the rest": 75}}, "structure": {"cell": {"a": 12.372, "b": 7.196, "c": 12.381, "beta": 109.43}, "sites": [["Hg", "4a", 0, 0.0618, 0], ["Hg", "4a", 0.1316, 0.3007, 0.3439], ["Hg", "4a", 0.3121, 0.3803, 0.6938], ["Hg", "4a", 0.3328, 0.0965, 0.0068], ["Ge", "4a", 0.0603, 0.2358, 0.755], ["S", "4a", 0.1058, 0.484, 0.6721], ["S", "4a", 0.1358, 0.2797, 0.9417], ["S", "4a", 0.1385, 0.0083, 0.2049], ["S", "4a", 0.319, 0.2522, 0.5052], ["S", "4a", 0.3731, 0.2583, 0.2048], ["S", "4a", 0.4421, 0.2647, 0.8853]], "relaxed_in": "r²SCAN+rVV10", "starting_structure": "a calculated one from the Materials Project"}, "ground_state": {"method": "r²SCAN+rVV10", "program": "our DFT code", "energy_above_hull_meV_per_atom": 18, "magnetic_order": "none"}, "notes_on_the_results": {"notes": ["Part of Ge 4p lies far down, among the s bands, which pull its lower mark down to −12.6 eV, and can pull its centre too, which comes out at −6.58 eV, so neither is given as a value.", "At the conduction-band bottom the band is so light that few k-points lie near it, so the shares within 0.3 eV of it may be off by 10 points.", "The rest of the states lies in shells that aren't named, such as most elements' outer s, or in no orbital, as between the atoms. At the conduction-band bottom it is so large that the named shells are a poor description. Most metals' empty p shells aren't projected on, so their neighbours' counts and shares take in part of that weight."]}, "run_times": {"this_property": ["Our DFT code, r²SCAN+rVV10 single point with density of states (22 atoms, 75 k-points, 405-point k-mesh for the density of states): 2.1 min on 16 vCPUs (AMD EPYC)."]}}